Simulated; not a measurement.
{"formula": "ZrFe5", "space_group": "P6/mmm", "property": "plasma frequency and Fermi velocity", "method": {"name": "r²SCAN", "program": "The DFT code and BoltzTraP2 26.3.1", "known_error": "In our tests on 28 metals, its plasma frequencies missed the measured ones by 13% in the median and were mostly too high, most of all in the magnets Fe and FeSn, at 1.7 and 2.6 times the measured."}, "notes": ["BoltzTraP2 interpolated the bands from 1275 irreducible k-points. The sums over the Fermi surface are at 300 K, without spin–orbit coupling. The plasma frequency is Drude's, unscreened. All electrons are taken to have one mean free path λ, which isn't calculated. Correlations that make electrons heavier are left out.", "These are the figures of the magnetic order that is given, and can change much with that order.", "The remaining notes are on the crystal's structure and ground state.", "r²SCAN puts the magnetic metals Cr, Fe and Co too low in energy beside many of their compounds, so one that has been made can seem unstable, most of all where that element is among its competing phases.", "r²SCAN can give a metal moments that are too large, or that the real one lacks, and can choose the wrong order."], "structure": {"cell": {"a": 4.912, "c": 3.983}, "sites": [["Zr", "1a", 0, 0, 0], ["Fe", "2c", "1/3", "2/3", 0], ["Fe", "3g", 0.5, 0, 0.5]], "relaxed_in": "r²SCAN", "starting_structure": "a calculated one from the Alexandria database"}, "values": {"plasma_frequency_eV": 4.45, "rms_fermi_velocity_1e5_m_per_s": 4.63, "resistivity_times_mean_free_path_1e-16_ohm_m2": 12.6, "lowest_plasma_frequency_eV": 4.2, "highest_plasma_frequency_eV": 4.91, "resistivity_times_mean_free_path_along_best_axis_1e-16_ohm_m2": 10.0, "resistivity_times_mean_free_path_along_worst_axis_1e-16_ohm_m2": 14.4, "spin_polarisation_of_current_percent": 24}, "ground_state": {"method": "r²SCAN", "program": "dft", "energy_above_hull_meV_per_atom": 88, "magnetic_order": "ferrimagnetic"}, "notes_on_the_results": {"notes": ["The plasma frequency is 4.20 eV in the ab plane and 4.91 along c, with a root mean square of 4.45.", "The resistivity times λ is 14.4 × 10⁻¹⁶ Ω m² in the ab plane and 10.0 along c, with a harmonic mean of 12.6.", "The mean plasma frequency is 3.50 eV for the majority spin and 2.75 eV for the minority spin, which add in squares. In these sums the two spins have 0.18 and 0.31 states per eV and atom, with root-mean-square velocities of 6.08 and 3.58 × 10⁵ m/s. With one relaxation time, the current's spin polarisation is 24%, in favour of the majority spin.", "The remaining notes are on the crystal's structure and ground state.", "The crystal lies 88 meV per atom above another structure of this formula, one built by analogy with a form of ZrNi₅, in space group F-43m."]}, "run_times": {"this_property": ["r²SCAN single point with band energies (6 atoms, 1,300 k-points, bands at 98 k-points, spin-polarised): 30 s on 4 vCPUs (Intel Xeon).", "r²SCAN single point with band energies, 7 runs (6 atoms, 1,300 k-points, spin-polarised): from 11 s to 27 s (both of those: bands at 320 k-points) on 16 vCPUs, summing to 2.2 min.", "BoltzTraP2, band interpolation and Boltzmann transport, 4 runs (6 atoms): from 24 s (9 bands, 216 irreducible k-points) to 47 s (10 bands, 1,275 irreducible k-points) on 4 vCPUs (Intel Xeon), summing to 2.0 min.", "Together these used 45 vCPU-minutes."]}}